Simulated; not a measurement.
{"formula": "Tl2CuVCl6", "space_group": "P-3m1", "property": "band gap", "method": {"name": "HSE06, without phonons or spin–orbit coupling, but for the values that name the coupling", "program": "our DFT code", "known_error": "In our tests on 44 magnetic insulators of 3d metals, HSE06 missed the measured gap, mostly an edge of absorption, by 0.7 eV on average, and was usually too wide."}, "notes": ["The least direct gap is taken within one spin.", "HSE06 can hold up moments and open a false gap in a compound that is really a metal, as many with one d electron or a mixed valence are.", "That is with the moments along c, and is only an estimate, since a magnet's band edges may be other states in the two methods.", "The remaining notes are on the crystal's structure and ground state.", "r²SCAN binds monovalent Cu in halides too weakly against divalent Cu and the metal, by 0.3 to 0.5 eV for each Cu atom in our tests against measurement. So it makes the real CuCl, CuBr and CuI unstable, and halides with less Cu too stable.", "r²SCAN+U+rVV10 can choose the wrong magnetic order, or give one to a crystal that really has none."], "caution": "The crystal's structure or ground state is in some doubt; see the notes after the results.", "structure": {"cell": {"a": 6.876, "c": 5.762}, "sites": [["Tl", "2d", "1/3", "2/3", 0.2667], ["Cu", "1a", 0, 0, 0], ["V", "1b", 0, 0, 0.5], ["Cl", "6i", 0.1652, 0.8348, 0.7381]], "relaxed_in": "r²SCAN+U+rVV10 (U = 1 eV on V)", "starting_structure": "a calculated one, made by putting other elements into a structure from the Materials Project or the Crystallography Open Database and relaxing it with the learned potential PET-OMat"}, "values": {"band_gap_eV": 1.68, "gap_type": "indirect", "valence_top_at": "M", "conduction_bottom_at": "A", "least_direct_gap_eV": 1.76, "least_direct_gap_at": "A", "band_gap_with_spin_orbit_eV": 1.67, "sizes_of_the_largest_moments_within_atomic_spheres_μB": {"V": 1.77}}, "ground_state": {"method": "r²SCAN+U+rVV10", "program": "our DFT code", "energy_above_hull_meV_per_atom": 8, "band_gap_eV": 0.2, "band_gap_with_spin_orbit_eV": 0.19, "magnetic_order": "ferromagnetic", "kind_of_order_is_decided_in_this_method": false}, "repeats": [{"of": "a hybrid functional", "report": ["VASP repeated HSE06 on the ground state's structure, at the same band edges, and found a gap of 1.68 eV. It ran on a coarse k-mesh. Its gap is corrected by the change in our DFT code's from that mesh to a finer one, which is under 0.01 eV and is included in that figure.", "Moments in HSE06: V 1.77 (1.80 before) μB, with a net moment of 2.00 μB per formula unit."], "run_times": {"this_calculation": ["Our DFT code, HSE06 single point with band energies (10 atoms, 9 k-points, bands at 2 k-points, spin-polarised): 8 s on 16 vCPUs (AMD EPYC)."]}}], "notes_on_the_results": {"notes": ["Both edges belong to the majority spin.", "The gap with spin–orbit coupling is HSE06's, less the 0.01 eV that the coupling takes from the gap in r²SCAN+U+rVV10 on this structure.", "The coupling changes the ground state's gap by at most a third, and on average narrows its direct gaps by under a third of the least one, so the bands are taken not to be inverted by it.", "The remaining notes are on the crystal's structure and ground state.", "The magnetic order is undecided, since the lowest states are too close to rank with confidence.", "The gap depends on the order: in r²SCAN+U+rVV10 and on the same k-points, another state, with opposed spins and no net moment, has a gap that is 0.09 eV wider."]}, "run_times": {"this_property": ["Our DFT code, HSE06 single point with band energies, 2 runs (10 atoms, 36 k-points, spin-polarised): 19 s (bands at 2 k-points) and 37 s (bands at 4 k-points) on 16 vCPUs."]}}